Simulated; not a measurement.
{"formula": "Mg3Se2S", "space_group": "Immm", "property": "band gap under pressure", "method": {"name": "r²SCAN, from cells of slightly less and more volume with the shape and atoms relaxed, at 0 K", "program": "dft", "known_error": "In our tests of r²SCAN on nine mostly stiff crystals without moments, the gap's dE/d ln V was on average 1.0 eV from the measured one and its dE/dP 7 meV per GPa, though a soft crystal's error per GPa can be many times that."}, "notes": ["The remaining notes are on the crystal's structure and ground state.", "The gap in r²SCAN is typically 20 to 30% too narrow, by our tests."], "structure": {"cell": {"a": 3.803, "b": 5.39, "c": 11.43}, "sites": [["Mg", "2a", 0, 0, 0], ["Mg", "4i", 0, 0, 0.3417], ["Se", "4j", 0.5, 0, 0.1672], ["S", "2d", 0.5, 0, 0.5]], "relaxed_in": "r²SCAN", "starting_structure": "a calculated one from the Alexandria database"}, "values": {"gap_slope_with_pressure_meV_per_GPa": 27.5, "gap_slope_with_log_volume_eV": -1.92, "least_direct_gap_slope_with_log_volume_eV": -2.16, "hydrostatic_bulk_modulus_GPa": 70.0}, "ground_state": {"method": "r²SCAN", "program": "dft", "energy_above_hull_meV_per_atom": 18, "band_gap_eV": 2.68, "magnetic_order": "none"}, "notes_on_the_results": {"notes": ["With 2% less and more volume (steps of 0.02 in ln V), and the shape and atoms relaxed, the pressure changes by +1.46 and −1.34 GPa, which is a bulk modulus of 70.0 GPa. Each 1% of volume changes a by 0.33%, b by 0.34% and c by 0.33%.", "The r²SCAN gap changes by +38 meV when squeezed and by −39 meV when stretched, so dE/d ln V is −1.92 eV and dE/dP is 27.5 meV per GPa.", "The least direct gap changes by +42 meV when squeezed and by −44 meV when stretched, so its dE/d ln V is −2.16 eV and its dE/dP is 30.9 meV per GPa."]}, "run_times": {"this_property": ["r²SCAN relaxation in a fixed cell, 6 runs (6 atoms, 320 k-points): from 10 s (1 step) to 15 s (3 steps) on 4 vCPUs (AMD EPYC), summing to 78 s.", "r²SCAN single point with band energies, 3 runs (6 atoms, 72 k-points): from 6 s (bands at 45 k-points) to 7 s (bands at 47 k-points) on 4 vCPUs (AMD EPYC), summing to 20 s.", "Together these used 6.5 vCPU-minutes."]}}